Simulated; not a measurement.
{"formula": "CaF2", "space_group": "Fm-3m", "property": "relaxed structure and ground state", "method": {"name": "r²SCAN0", "program": "dft", "in_general": "The crystal is relaxed with density functional theory in a plane-wave PAW code, using r²SCAN0, a hybrid of r²SCAN with a quarter of exact exchange, with spin. DFT starts from a learned potential's guess (PET-MAD or PET-OMat) where that lies near the starting structure, and from the starting structure too where the guess goes far. A few collinear magnetic orders are tried wherever a moment survives, and the relaxation keeps the starting symmetry unless such an order lowers it. All this is at 0 K, for perfectly ordered crystals, without zero-point energy, spin–orbit coupling, a Hubbard U or long-range dispersion forces. Here r²SCAN relaxes each crystal first and searches its magnetic orders. r²SCAN0 then relaxes it again on a coarser k-mesh, and its energy is corrected to the usual mesh by the change that r²SCAN shows between the two. In HSE06, where we tested it, that leaves an error of about 2 meV per atom in an insulator, and up to 20 in a metal. Where both functionals give a crystal no moments and a gap of over 0.15 eV, and r²SCAN shows that the coarser mesh displaces its structure, that is corrected in the same way."}, "values": {"volume_Å3_per_atom": 13.26, "density_g_per_cm3": 3.26, "formation_energy_eV_per_atom": -4.332, "band_gap_eV": 10.67, "least_direct_gap_eV": 10.95, "magnetic_order": "none"}, "structure": {"cell": {"a": 5.419}, "sites": [["Ca", "4a", 0, 0, 0], ["F", "8c", 0.25, 0.25, 0.25]], "relaxed_in": "r²SCAN0", "starting_structure": "a measured one from the Crystallography Open Database", "before_relaxation": {"space_group": "Fm-3m", "cell": {"a": 5.463}, "sites": [["Ca", "4a", 0, 0, 0], ["F", "8c", 0.25, 0.25, 0.25]]}}, "measured": ["Measured at 298 K: a = 5.463 Å (Schreyer et al., Journal of Applied Crystallography, 2014; COD 2300449). The relaxed volume is 2.4% smaller."], "notes_on_the_results": {"notes": ["Relaxed CaF₂: space group Fm-3m, 3 atoms in the primitive cell, 13.26 Å³ per atom, 3.26 g/cm³", "Neighbours: Ca has 8 F at 2.35 Å [CaF₈ cube]. F has 4 Ca at 2.35 Å. The shortest Ca–Ca distance is 3.83 Å.", "Formation energy: −4.332 eV per atom, from fcc Ca (space group Fm-3m) and F₂ molecules.", "Magnetism: no moments.", "r²SCAN had relaxed the crystal to 13.41 Å³ per atom.", "Band gap (r²SCAN0): 10.67 eV, indirect, from X to Γ. The least direct gap is 10.95 eV, at Γ. On this structure r²SCAN's gap is 8.10 eV, and its least direct gap is 8.36 eV."]}, "run_times": {"this_calculation": ["r²SCAN single point, 4 runs (3 atoms): from 1 s to 8 s (both of those: 1,024 k-points) on 4 vCPUs (Intel Xeon), summing to 13 s.", "r²SCAN relaxation (3 atoms, 6×6×6 k-mesh, 4 steps): 2 s on 4 vCPUs (Intel Xeon).", "r²SCAN0 relaxation (3 atoms, 4×4×4 k-mesh, 4 steps): 6 s on 16 vCPUs (Intel Xeon).", "r²SCAN single point with band energies, 2 runs (3 atoms, 6×6×6 k-mesh): 1 s (bands at 12 k-points) and 3 s (bands at 68 k-points) on 4 vCPUs (Intel Xeon).", "r²SCAN0 single point with band energies (3 atoms, 5×5×5 k-mesh, bands at 2 k-points): 11 s on 16 vCPUs (Intel Xeon).", "Together these used 5.8 vCPU-minutes."]}}